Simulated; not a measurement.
{"formula": "K2SnSi6O15", "space_group": "P-1", "property": "Mössbauer parameters", "of": {"nucleus": "119Sn"}, "method": {"name": "r²SCAN", "program": "dft", "known_error": "In our tests its isomer shifts missed 27 measured ones by 0.12 mm/s on average, and its splittings were typically a quarter off, and too large for tin(II)."}, "notes": ["The parameters are for atoms at rest. Velocities are for the γ ray of 23.87 keV. The splitting has the sign of eQVzz, for the excited level's tabulated quadrupole moment Q of −132 mb (Stone, IAEA, INDC(NDS)-0833, 2021).", "The isomer shift is against CaSnO₃ or SnO₂, from the density at the nucleus by a straight line that is fitted to the measured shifts of 27 sites. How well it ranks similar crystals hasn't been tested.", "Spin–orbit coupling is left out, which can move the gradients at and beside Sn. In our tests it moved some heavy elements' by next to nothing, and Bi's in Bi₂Se₃ by over half.", "The remaining notes are on the crystal's structure and ground state.", "The gap in r²SCAN is typically 20 to 30% too narrow, by our tests."], "structure": {"cell": {"a": 6.962, "b": 7.325, "c": 7.59, "alpha": 99.57, "beta": 105.78, "gamma": 112.98}, "sites": [["K", "2i", 0.2935, 0.7174, 0.8108], ["Sn", "1a", 0, 0, 0], ["Si", "2i", 0.1517, 0.8361, 0.3708], ["Si", "2i", 0.3053, 0.1946, 0.7463], ["Si", "2i", 0.3147, 0.4995, 0.3166], ["O", "1h", 0.5, 0.5, 0.5], ["O", "2i", 0.1078, 0.2775, 0.1981], ["O", "2i", 0.1156, 0.2675, 0.6591], ["O", "2i", 0.1894, 0.9151, 0.1946], ["O", "2i", 0.2191, 0.6513, 0.4005], ["O", "2i", 0.2773, 0.1113, 0.9238], ["O", "2i", 0.2928, 0.0166, 0.5779], ["O", "2i", 0.449, 0.6038, 0.1835]], "relaxed_in": "r²SCAN", "starting_structure": "a guess, made by putting other elements into another crystal's structure, and relaxing or resizing it with learned potentials"}, "values": {"sites": {"Sn": {"isomer_shift_mm_per_s": -0.2, "quadrupole_splitting_mm_per_s": -0.22, "Vzz_1e21_V_per_m2": 2.69, "asymmetry": 0.04, "Vzz_axis": "towards a neighbouring O"}}}, "ground_state": {"method": "r²SCAN", "program": "dft", "energy_above_hull_meV_per_atom": 0, "magnetic_order": "none"}, "notes_on_the_results": {"notes": ["By Löwdin's projections, Sn's valence shell holds 0.76 s and 1.41 p electrons, of which the p orbital along the axis of Vzz holds 0.47 electrons, and the two across it 0.47 each on average. These counts move charge from anions to cations, so they compare only between sites with like neighbours, and to about 0.03 electron. In our tests an imbalance of under 0.2 electron followed the gradient poorly. In a few test crystals an s electron was worth about +3.6 mm/s of shift, and a p electron −0.4."]}, "run_times": {"this_property": ["r²SCAN single point with electric field gradients (24 atoms, 150 k-points): 16 s on 16 vCPUs (Intel Xeon).", "r²SCAN single point (24 atoms, 150 k-points): 25 s on 16 vCPUs (Intel Xeon).", "Together these used 11 vCPU-minutes."]}}